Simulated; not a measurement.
{"formula": "Yb2(CN2)3", "space_group": "R-3c", "property": "band gap", "method": {"name": "HSE06, without phonons or spin–orbit coupling", "program": "dft", "known_error": "We have no test on such magnets, and in our tests on 44 magnetic insulators of 3d metals HSE06 missed the measured gap by 0.7 eV on average."}, "notes": ["The least direct gap is taken within one spin.", "HSE06's band edges were sought on its k-mesh, at points where the ground state's bands lie at or near their edges, and where its own levels pointed to a narrower gap. So a place that symmetry doesn't fix is usually taken from those bands, and is only rough.", "Spin–orbit coupling, which is left out, splits a partly filled f shell, and may change this gap markedly.", "Coordinates of k are in the reciprocal axes of the conventional cell.", "The remaining notes are on the crystal's structure and ground state.", "r²SCAN binds trivalent Yb too weakly, by about 0.6 eV for each Yb atom beyond its usual error, and divalent YbCl₂ by 0.4, in our tests against measurement. It also puts Yb's filled 4f levels too high, which narrows the gap of a compound of divalent Yb or closes it.", "r²SCAN can choose the wrong magnetic order, or give one to a crystal that really has none."], "caution": "The crystal's structure or ground state is in some doubt; see the notes after the results.", "values": {"band_gap_eV": 3.31, "gap_type": "between opposite spins", "valence_top_at": "zone-boundary point k = (0, 0.5, 1)", "conduction_bottom_at": "near k = (0.33, 0.33, 0)", "least_direct_gap_eV": 3.32, "least_direct_gap_at": "zone-boundary point k = (0, 0.5, 1)", "band_gap_with_spin_orbit_eV": null}, "structure": {"cell": {"a": 6.293, "c": 29.728}, "sites": [["Yb", "12c", 0, 0, 0.1641], ["C", "18e", 0.2968, 0, 0.25], ["N", "36f", 0.0049, 0.4076, 0.9557]], "relaxed_in": "r²SCAN", "starting_structure": "a calculated one from the Materials Project"}, "ground_state": {"method": "r²SCAN", "program": "dft", "energy_above_hull_meV_per_atom": 0, "band_gap_eV": 0.35, "band_gap_with_spin_orbit_eV": 0.33, "magnetic_order": "ferromagnetic", "kind_of_order_is_decided_in_this_method": false}, "notes_on_the_results": {"notes": ["The valence top is in the majority spin, and the conduction bottom in the other.", "HSE06 with spin–orbit coupling isn't set up here for magnets. The change that the coupling makes in r²SCAN would leave a gap of 3.29 eV, but what it does to this partly filled shell there needn't hold in HSE06.", "The remaining notes are on the crystal's structure and ground state.", "Learned potentials relaxed some other structures of this formula and put them higher, and DFT didn't calculate them, so one may still be lower.", "A distortion to a lower symmetry strains the crystal by up to 0.2% and shifts atoms by up to 0.02 Å, which is averaged out in the structure that is given."]}, "run_times": {"this_property": ["HSE06 single point with band energies (22 atoms, 24 k-points, bands at 2 k-points, spin-polarised): 45 min on 16 vCPUs (AMD EPYC)."]}}